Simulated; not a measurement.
{"formula": "Hf4FeCo2", "space_group": "R-3m", "property": "electric field gradients and quadrupole couplings", "method": {"name": "r²SCAN", "program": "dft", "known_error": "In our tests on 74 crystals, none a known magnet or with a U, 83 quadrupole couplings lay typically 10% from the measured ones, but small ones can be far off, and in four salts with nearly degenerate d orbitals Fe's Mössbauer splittings were mostly 1.6 to 3 times too large."}, "notes": ["The gradients are for atoms at rest. Vzz is the tensor's principal value of largest size. A coupling is the size of eQVzz/h, for the isotope's tabulated quadrupole moment Q (Stone, IAEA, INDC(NDS)-0833, 2021). A site's number counts its element's sites in the structure's order.", "Spin–orbit coupling is left out, which can move the gradients at and beside Hf. In our tests it moved some heavy elements' by next to nothing, and Bi's in Bi₂Se₃ by over half.", "The gradients are those of the magnetic state, whose order, uneven filling of the orbitals or slight distortion can give a site a gradient or an asymmetry that the structure's symmetry forbids. Where it makes a site's atoms differ, the largest is given. An NQR line leaves out the hyperfine field of that order, which would split it.", "The remaining notes are on the crystal's structure and ground state.", "r²SCAN puts the magnetic metals Cr, Fe and Co too low in energy beside many of their compounds, so one that has been made can seem unstable, most of all where that element is among its competing phases.", "r²SCAN can give a metal moments that are too large, or that the real one lacks, and can choose the wrong order."], "caution": "Some of these results are doubtful; see the notes after them.", "values": {"sites": {"Hf1": {"Vzz_1e21_V_per_m2": -19.0, "asymmetry": 0.04, "isotope": "177Hf", "quadrupole_coupling_size_MHz": 1550, "highest_NQR_line_MHz": 332}, "Hf2": {"Vzz_1e21_V_per_m2": 18.4, "asymmetry": 0.11, "isotope": "177Hf", "quadrupole_coupling_size_MHz": 1500, "highest_NQR_line_MHz": 321}, "Fe": {"Vzz_1e21_V_per_m2": 0.39, "asymmetry": 0.26}, "Co": {"Vzz_1e21_V_per_m2": 0.58, "asymmetry": 0.76, "Vzz_axis": "at 42° to its shortest bond (to Hf)", "isotope": "59Co", "quadrupole_coupling_size_MHz": 5.89, "highest_NQR_line_MHz": 1.18}}}, "structure": {"cell": {"a": 4.409, "c": 21.41}, "sites": [["Hf", "6c", 0, 0, 0.1266], ["Hf", "6c", 0, 0, 0.3774], ["Fe", "3a", 0, 0, 0], ["Co", "6c", 0, 0, 0.2518]], "relaxed_in": "r²SCAN", "starting_structure": "a calculated one from the Alexandria database"}, "ground_state": {"method": "r²SCAN", "program": "dft", "energy_above_hull_meV_per_atom": 143, "magnetic_order": "antiferromagnetic"}, "notes_on_the_results": {"notes": ["At Co, a coarser mesh of k-points changes the gradient by 10%.", "By Löwdin's projections, Co's d orbitals hold 7.83 electrons, and dxy + dx²−y² − (dxz + dyz)/2 − dz² is +0.01, with z along the axis of Vzz. These counts move charge from anions to cations, so they compare only between sites with like neighbours, and to about 0.03 electron. A positive imbalance makes Vzz more positive, but uneven p orbitals, which aren't counted, often outweigh it.", "At Hf1, Hf2 and Fe, a coarser mesh of k-points may change the gradient by up to a quarter, or by 0.04 × 10²¹ V/m² where it is small.", "The remaining notes are on the crystal's structure and ground state.", "In its magnetic order, a distortion strains the crystal by up to 0.3% and shifts atoms by up to 0.01 Å, which is averaged out in the structure that is given."]}, "run_times": {"this_property": ["r²SCAN single point with electric field gradients, 2 runs (14 atoms, spin-polarised): 40 s (384 k-points) and 1.7 min (768 k-points) on 16 vCPUs (AMD EPYC).", "r²SCAN single point (14 atoms, 432 k-points, spin-polarised): 1.8 min on 16 vCPUs (Intel Xeon).", "Together these used 66 vCPU-minutes."]}}